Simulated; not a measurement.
{"formula": "KBe2(BO3)F2", "space_group": "R-3c", "property": "relaxed structure and formation energy", "method": {"name": "r²SCAN", "program": "dft", "known_error": "On oxides and halides in our tests, it missed measured formation enthalpies by 0.07 eV per atom and volumes by 1% on average. Its competing phases and elements may have used any of our builds. Put on one zero, their energies agreed within 0.13 meV per atom in nine of ten, but about one magnetic run in fifty ended in another state."}, "notes": ["A learned potential took the relaxation's first steps, and DFT finished it. No distortion of lower symmetry was looked for, except any that an order of spins or orbitals brings, so the crystal may be unstable against one.", "The hull is built from a list of measured and predicted phases of these elements, in the same method. Most of those were relaxed by a learned potential and then loosely by DFT, which in a few left the potential's cell as it was.", "The formation energy is relative to bcc K, hcp Be, α-rhombohedral B, O₂ molecules and F₂ molecules.", "The gap in r²SCAN is typically 20 to 30% too narrow, by our tests."], "values": {"formation_energy_eV_per_atom": -3.045, "energy_above_hull_meV_per_atom": 0, "cohesive_energy_eV_per_atom": 5.81, "band_gap_eV": 6.94, "gap_is_direct": true, "least_direct_gap_eV": 6.94, "density_g_per_cm3": 2.44, "volume_Å3_per_atom": 11.64, "magnetic_order": "none", "dimensions_of_bonding": 3, "is_polar": false, "nearest_neighbours_Å": {"B–O": 1.37, "Be–F": 1.52, "K–F": 2.74}, "neighbours": {"K": "6 F at 2.74 Å", "Be": "1 F at 1.52 Å and 3 O at 1.63 Å [BeFO₃ tetrahedron]", "B": "3 O at 1.37 Å", "O": "1 B at 1.37 Å and 2 Be at 1.63 Å", "F": "1 Be at 1.52 Å and 3 K at 2.74 Å"}, "shortest_distances_of_other_pairs_Å": {"Be–Be": 2.8, "K–Be": 3.59}, "lowest_mixture_of_other_formulas": [{"formula": "KBe4(BO3)3", "space_group": "P2/c", "share_of_atoms": 0.378, "formation_energy_eV_per_atom": -2.779}, {"formula": "K2BeF4", "space_group": "Pnma", "share_of_atoms": 0.311, "formation_energy_eV_per_atom": -3.322, "structure_is_from": "the Materials Project"}, {"formula": "Be2(BO3)F", "space_group": "R-3c", "share_of_atoms": 0.311, "formation_energy_eV_per_atom": -3.008, "structure_is_from": "the Materials Project"}], "energy_above_that_mixture_meV_per_atom": -26}, "measured": ["Measured at 298 K: a = 4.422 Å and c = 37.524 Å (Yu et al., Journal of Solid State Chemistry, 2011; COD 1563179). The relaxed volume is 1.1% smaller. In the measured cell, the relaxed fractional coordinates put every atom within 0.03 Å of its measured place.", "The measured bulk modulus is 31 GPa, with its pressure derivative fixed at 4, at room temperature, by x-ray diffraction under pressure, on a powder with about 20% of the R32 structure (Yu et al., Scientific Reports, 2017).", "Measured on KBe2BO3F2 (R32): density 2.4 g/cm³ (single crystal).", "Measured on KBe2BO3F2 (R32): density 2.41 g/cm³ (single crystal).", "Measured on KBe2BO3F2 (R32): optical gap 8.45 eV (UV absorption edge).", "Measured on KBe2BO3F2 (R32): optical gap 9.7 eV (7 K, lowest).", "Measured on KBe2BO3F2 (R32): optical gap 8.43 eV (UV absorption edge).", "Measured: volume 11.77 Å³/atom (298 K, diffraction).", "Measured: volume 11.75 Å³/atom (291 K, diffraction)."], "structure": {"cell": {"a": 4.425, "c": 37.071}, "sites": [["K", "6b", 0, 0, 0], ["Be", "12c", 0, 0, 0.0988], ["B", "6a", 0, 0, 0.25], ["O", "18e", 0.3094, 0, 0.25], ["F", "12c", 0, 0, 0.1398]], "relaxed_in": "r²SCAN", "before_relaxation": {"source": "a measured one from the Crystallography Open Database", "space_group": "R-3c", "cell": {"a": 4.422, "c": 37.524}, "sites": [["K", "6b", 0, 0, 0], ["Be", "12c", 0, 0, 0.0988], ["B", "6a", 0, 0, 0.25], ["O", "18e", 0.3095, 0, 0.25], ["F", "12c", 0, 0, 0.1391]]}}, "notes_on_the_results": {"notes": ["Through its 3 O and 1 F, Be shares corners with 3 Be (Be–O–Be 118°) and 3 B. Through its 3 O, B shares corners with 6 Be. That count leaves out K.", "Another structure of this formula, a measured one (COD 8103477) in space group R32, is level with the crystal, and has nearly the same volume.", "The relaxed crystal is itself among the listed phases, one from the Materials Project, and the Materials Project or the COD lists a sample in its space group.", "No moments survive from a start with parallel spins.", "The band gap is direct, at Γ."]}, "run_times": {"relaxation_and_ground_state": ["r²SCAN single point, 2 runs (18 atoms): 9 s (196 k-points) and 10 s (50 k-points, spin-polarised) on 4 vCPUs (AMD EPYC).", "r²SCAN relaxation (18 atoms, 50 k-points, 6 steps): 12 s on 4 vCPUs (AMD EPYC).", "r²SCAN single point with band energies, 2 runs (18 atoms, 50 k-points): 8 s (bands at 3 k-points) and 12 s (bands at 48 k-points) on 4 vCPUs (AMD EPYC).", "Together these used 3.4 vCPU-minutes."]}}